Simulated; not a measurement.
{"formula": "HgSe", "space_group": "F-43m", "property": "the elastic constants, and the bulk, shear and Young's moduli, in HSE06", "method": {"name": "small strains in HSE06, starting from the crystal as relaxed in HSE06", "program": "dft", "run_in": "HSE06", "as_run": ["The DFT code strained the relaxed crystal in HSE06. Its stresses are corrected for a coarse k-mesh by runs of r²SCAN. r²SCAN has next to no gap there, so that correction is rough."], "in_general": "The crystal is relaxed in HSE06, with D3 dispersion if its ground state is in HSE06+D3 or has layers, chains or molecules, and strained slightly along each independent direction, in its magnetic order. Each cell's atoms are relaxed on a coarse k-mesh, and r²SCAN's change of stress on a fine one corrects for that, except in magnetic, correlated or nearly gapless insulators. The moduli are Hill's means at 0 K. The DFT code relaxes the crystal and each strained cell's atoms, and gives the stresses. Our own scripts combine them and fit the constants."}, "caution": "Some of these results are doubtful; see the notes after them.", "structure": {"cell": {"a": 6.176}, "sites": [["Hg", "4a", 0, 0, 0], ["Se", "4c", 0.25, 0.25, 0.25]], "relaxed_in": "HSE06", "starting_structure": "a measured one from the Crystallography Open Database"}, "values": {"bulk_modulus_in_HSE06_in_GPa": 51, "shear_modulus_in_HSE06_in_GPa": 16, "Young's_modulus_in_HSE06_in_GPa": 44}, "notes_on_the_results": {"notes": ["The DFT code strained the relaxed crystal in HSE06. Its stresses are corrected for a coarse k-mesh by runs of r²SCAN. r²SCAN has next to no gap there, so that correction is rough.", "Elastic constants in GPa (atoms relaxed under strains of about 2%): C₁₁ = 62.6, C₁₂ = 44.7, C₄₄ = 24.3.", "A polycrystal, by Hill's mean: bulk modulus 50.7 GPa, shear modulus 16.3 GPa, Young's modulus 44.1 GPa, Poisson's ratio 0.36.", "With 1,000 k-points on the coarse mesh in place of 729, the bulk and shear moduli are 50.7 and 16.3 GPa, and single strains' stiffnesses move by up to 1%.", "Held at the hybrid's lattice and not its own, and with its atoms relaxed, r²SCAN gives a bulk modulus of 50.8 GPa and a shear modulus of 13.5 GPa."], "on_the_method": {"caveats": ["With 1,000 k-points on the coarse mesh in place of 729, the bulk and shear moduli are 50.7 and 16.3 GPa, and single strains' stiffnesses move by up to 1%."]}}, "run_times": {"this_calculation": ["r²SCAN relaxation in a fixed cell for the elastic constants (2 atoms, 19×19×19 k-mesh, 1 step): 12 s on 4 vCPUs (Intel Xeon).", "r²SCAN relaxation in a fixed cell for the elastic constants, 2 runs (2 atoms, 19×19×19 k-mesh, 3 steps): 2.4 to 2.6 min each on 16 vCPUs (Intel Xeon).", "HSE06 relaxation in a fixed cell for the elastic constants, 2 runs (2 atoms, 9×9×9 k-mesh, 4 steps): 2.4 to 6.4 min each on 16 vCPUs (Intel Xeon).", "r²SCAN single point for the elastic constants, 6 runs (2 atoms): from 4 s (9×9×9 k-mesh) to 28 s (19×19×19 k-mesh) on 4 vCPUs (Intel Xeon), summing to 75 s.", "HSE06 single point for the elastic constants, 2 runs (2 atoms, 10×10×10 k-mesh): 59 s to 1.7 min each on 16 vCPUs.", "Together these used 4.5 vCPU-hours."]}}